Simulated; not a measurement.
{"formula": "SrSbF5", "space_group": "Pbcm", "property": "refractive index and optical absorption", "method": {"name": "r²SCAN by independent particles, moved to HSE06's gap, without excitons, local fields, phonons or spin–orbit coupling", "program": "dft", "known_error": "In our tests on 54 crystals with direct gaps over 1.2 eV, it missed the refractive index measured below the gap by 3% on average, while Abbe numbers were about a quarter too high, and absorption near the edge was often only half the measured."}, "notes": ["If p, d or f levels of Sb form a band edge, spin–orbit coupling mixes them, which can brighten a weak or forbidden transition, though not one that parity forbids, and can shrink the spread between polarisations.", "The onsets rest on HSE06's gap, which is too narrow in such halides, and leave out excitons, which lower a real edge and so take back part of that error. In our tests on five, that gap lay from 1.5 eV under the measured edge of absorption to 0.3 above it.", "Coordinates of k are in the reciprocal axes of the conventional cell.", "The remaining notes are on the crystal's structure and ground state.", "The gap of a halide in r²SCAN is typically 25 to 35% too narrow, by our tests."], "caution": "The crystal's structure or ground state is in some doubt; see the notes after the results.", "values": {"refractive_index_at_long_wavelengths": 1.61, "electronic_permittivity": 2.58, "refractive_index_at_589_nm": 1.62, "refractive_index_at_589_nm_by_polarisation": {"along a": 1.61, "along b": 1.61, "along c": 1.66}, "birefringence_at_long_wavelengths": 0.045, "birefringence_at_589_nm": 0.048, "abbe_number": 46, "onset_of_direct_absorption_at_1_per_μm_eV": 6.49, "onset_above_band_gap_eV": 0.3, "onset_of_direct_absorption_at_10_per_μm_eV": 6.59, "direct_absorption_at_589_nm_per_μm": 0, "efficiency_of_an_ideal_solar_cell_0.5_μm_thick_by_direct_absorption_percent": 0.0}, "structure": {"cell": {"a": 4.403, "b": 8.801, "c": 11.179}, "sites": [["Sr", "4c", 0.013, 0.25, 0], ["Sb", "4d", 0.3922, 0.0541, 0.25], ["F", "4d", 0.0764, 0.2146, 0.25], ["F", "8e", 0.0897, 0.5117, 0.6129], ["F", "8e", 0.4743, 0.703, 0.1119]], "relaxed_in": "r²SCAN", "starting_structure": "a measured one from the Crystallography Open Database"}, "ground_state": {"method": "r²SCAN", "program": "dft", "energy_above_hull_meV_per_atom": 0, "magnetic_order": "none"}, "notes_on_the_results": {"notes": ["Every transition is moved up by 0.85 eV, which makes the least direct gap 6.31 eV, as in HSE06. The band gap in HSE06 is 6.19 eV, and without phonons nothing is absorbed between the two.", "The transition across r²SCAN's least direct gap, at the zone-boundary point k = (0.5, 0, 0), is weak: its Kane energy 2|p|²/m is 0.19 eV, as a mean over polarisations (0.00 along a, 0.58 along b and 0.00 along c). The first transition at that point whose mean Kane energy is 1 eV or more lies 0.28 eV higher.", "Some polarisation reaches 1 per μm at 6.41 eV, and at 6.54 eV all of them do, a spread of 0.14 eV. By axis, it is first reached at 6.54 eV along a, 6.41 eV along b and 6.52 eV along c.", "Up to 13 eV, the mean ε₂, smoothed, has peaks of 3.6 at 7.2 eV, 2.8 at 8.1 eV, 2.2 at 10.2 eV and 2.0 at 12.3 eV.", "The remaining notes are on the crystal's structure and ground state.", "Learned potentials relaxed some other structures of this formula and put them higher, and DFT didn't calculate them, so one may still be lower."]}, "run_times": {"this_property": ["HSE06 single point with band energies (28 atoms, 20 k-points, bands at 1 k-point): 30 s on 16 vCPUs (AMD EPYC).", "r²SCAN single point with independent-particle optics, 2 runs (28 atoms, 40 k-points): 38 s (1 k-point for the optics, 76 empty bands) and 13 min (110 empty bands) on 4 vCPUs (AMD EPYC).", "Together these used 64 vCPU-minutes."]}}